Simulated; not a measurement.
{"formula": "C9H5N3", "space_group": "P2_1/c", "property": "orbital make-up of the electronic states", "method": {"name": "r²SCAN+rVV10, with Löwdin's projections of the states", "program": "our DFT code", "known_error": "In our tests on 61 crystals, our DFT code and VASP agreed within 0.05 eV on a centre and 1 point on a share nine times in ten, but another choice of orbitals often changes a share by 10 to 60% of itself, and typically moves a centre by 0.1 eV, or by 0.3 for an early metal's d and 0.7 for a metal's p."}, "notes": ["Our DFT code projects the states on free atoms' orbitals, made orthogonal by Löwdin's method, and our own script averages over energy, so counts and shares are approximate.", "A shell's centre is the mean energy of the middle 80% of its filled states, over all its element's atoms, and its marks are the means around their 10% and 90% points. Its count includes its share of the bonds, so a formally empty shell has one too.", "What a shell has below the lowest energy that is counted, as in the 2s bands of N, O and F, is left out, so its count can be short.", "Energies are from the valence-band top, and states are counted down to −12 eV. A shell may have gaps between its marks, so its centre is a mean and needn't be a level. Weight in a distant band can pull a mark far out, and the centre too.", "The shares of the highest filled and the lowest empty state are means over any states that are degenerate with them. Those within 0.3 eV can differ, since a flatter band nearby can outweigh that state.", "The rest of the states lies in shells that aren't named, such as most elements' outer s, or in no orbital, as between the atoms.", "The remaining notes are on the crystal's structure and ground state.", "In a crystal of molecules, the gap in r²SCAN+rVV10 was typically 35 to 45% narrower than by G₀W₀ in our tests."], "values": {"filled_shells": {"C 2p": {"electrons_per_atom": 2.6, "centre_eV": -4.68, "lower_mark_eV": -9.1, "upper_mark_eV": -0.7}, "H 1s": {"electrons_per_atom": 0.7, "centre_eV": -5.38, "lower_mark_eV": -9.4, "upper_mark_eV": -2.8}, "N 2p": {"electrons_per_atom": 3.5, "centre_eV": -3.48, "lower_mark_eV": -8.0, "upper_mark_eV": -0.7}}, "shares_within_0.3_eV_of_the_valence_band_top_percent": {"C 2p": 56, "N 2p": 33, "H 1s": 2, "the rest": 8}, "shares_within_0.3_eV_of_the_conduction_band_bottom_percent": {"N 2p": 50, "C 2p": 48, "the rest": 3}, "shares_of_the_highest_filled_state_percent": {"C 2p": 85, "N 2p": 14, "the rest": 1}, "shares_of_the_lowest_empty_state_percent": {"C 2p": 49, "N 2p": 48, "the rest": 3}}, "structure": {"cell": {"a": 3.74, "b": 18.731, "c": 10.029, "beta": 92.03}, "sites": [["C", "4e", 0.0531, 0.1709, 0.4206], ["C", "4e", 0.1231, 0.1057, 0.4776], ["C", "4e", 0.1654, 0.2346, 0.4849], ["C", "4e", 0.3147, 0.1023, 0.6015], ["C", "4e", 0.3136, 0.6026, 0.6631], ["C", "4e", 0.3532, 0.233, 0.6048], ["C", "4e", 0.3509, 0.028, 0.1642], ["C", "4e", 0.4341, 0.167, 0.6653], ["C", "4e", 0.4354, 0.5389, 0.7265], ["H", "4e", 0.0303, 0.0564, 0.4315], ["H", "4e", 0.0947, 0.6743, 0.1741], ["H", "4e", 0.0989, 0.215, 0.9379], ["H", "4e", 0.1634, 0.6002, 0.5685], ["H", "4e", 0.4412, 0.2183, 0.1543], ["N", "4e", 0.2703, 0.0805, 0.1102], ["N", "4e", 0.3769, 0.6653, 0.7168], ["N", "4e", 0.3819, 0.0381, 0.6582]], "relaxed_in": "r²SCAN+rVV10", "starting_structure": "a measured one from the Crystallography Open Database"}, "ground_state": {"method": "r²SCAN+rVV10", "program": "our DFT code", "energy_above_hull_meV_per_atom": 285, "magnetic_order": "none"}, "run_times": {"this_property": ["Our DFT code, r²SCAN+rVV10 single point with density of states (68 atoms, 63 k-points, 270-point k-mesh for the density of states): 4.0 min on 16 vCPUs (Intel Xeon)."]}}